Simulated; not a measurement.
{"formula": "GeSi3", "space_group": "P-4m2", "property": "a dopant's or impurity's charge states, levels and formation energy", "of": {"defect": "Rh on Ge's site"}, "series": ["Guests on Ge's site in GeSi3 (P-4m2)", "Rh on Ge's site in different crystals"], "results": {"r²SCAN": {"method": {"name": "r²SCAN supercell at one k-point, searched from several starting structures in PBEsol, corrected for its size, and set against HSE06's band edges, with the energies of the states that are stable or nearly so from a larger supercell of 96 atoms at four k-points", "program": "VASP 6.6.1 for the supercells and the alignment of the band edges, and our DFT code for the host's permittivities, gap in HSE06 and competing phases, with our own scripts for the search, the relaxations and the size correction", "known_error": "As it's run here, against 33 measured levels of 4d and 5d metals on a site (21 in Si or Ge), this method was 0.18 eV off on average, or 14% of the gap (35% at worst), and mostly too high, where guessing mid-gap is 26% off. Any that it didn't find in the gap (5) count as at its edge. That passed our mark. For impurities of all sorts it missed our pass mark in Ge, since it lacked over a fifth of the levels and it often mistook the change from one guest to another: 29 levels were 24% of the gap off on average, and mostly too high. The tests of the method as it's run here weren't blind: the calculation, and our rules for which values count, were refined after results on those cases had been seen, though nothing was fitted to them. Formation energies were checked only for 8 interstitial 3d metals in Si, and were 0.43 eV (16%) from measured ones on average, and mostly too low.", "formation_energies": "They are VASP's, all lowered by 0.01 eV, which is our DFT code's difference from it on single points at a charge of +1, each with its own elements. That is because VASP's PAW files here are lighter."}, "values": {"host_band_gap_in_HSE06_eV": 0.92, "stable_charges": [1, 0, -1], "transition_levels": [{"charges": "+1/0", "above_valence_band_eV": 0.49, "below_conduction_band_eV": 0.43}, {"charges": "0/-1", "above_valence_band_eV": 0.81, "below_conduction_band_eV": 0.12}], "formation_energy_with_fermi_level_at_valence_band_top_eV": {"+1": 1.68, "0": 2.18, "-1": 2.98, "-2": 4.46}, "formation_energy_with_fermi_level_in_mid_gap_eV": 2.15, "growth_for_these_energies": {"favours_the_defect": "most", "chemical_potentials_from_elements_at_0_K_eV": {"Rh": -1.72, "Ge": 0.0}, "in_equilibrium_with": ["the phases into which the crystal would decompose, in its place", "elemental Ge", "elemental Si", "solid Rh₃Si₄ from the Materials Project"]}, "unpaired_electrons": {"+1": 0, "0": 1, "-1": 0}, "capture_of_a_carrier": {"check_of_the_relaxation_energy": {"method": "r²SCAN in VASP, on its own structures, corrected for each cell's size", "in_the_first_supercell_at_one_k_point_eV": 0.12, "in_96_atoms_with_four_k_points_eV": 0.13}, "charge_before": 0, "captures": "hole", "zero_phonon_line_eV": 0.49, "relaxation_energy_eV": 0.12, "mean_phonon_energy_meV": 31, "huang_rhys_factor": 3.8, "classical_barrier_to_nonradiative_capture_eV": 0.3, "emission_peak_if_radiative_eV": 0.38, "emission_width_at_300_K_eV": 0.19}}, "bader_charges": {"method": "Bader's partition of r²SCAN's density in our DFT code, on VASP's structures and spins, in units of e. They are usually much smaller than formal charges.", "doubt": "For this defect, or for many in silicon, our DFT code warned of the partition, or left some electrons in basins without a nucleus. So all these charges may be far off.", "by_the_cell's_charge": {"+1": {"guest": -1.35, "atom_that_it_replaces": -0.38, "nearest_neighbours": [{"element": "Si", "count": 4, "mean_charge": 0.42, "in_the_perfect_crystal": 0.17}]}, "0": {"guest": -1.38, "atom_that_it_replaces": -0.38, "nearest_neighbours": [{"element": "Si", "count": 4, "mean_charge": 0.44, "in_the_perfect_crystal": 0.17}]}, "−1": {"guest": -1.42, "atom_that_it_replaces": -0.38, "nearest_neighbours": [{"element": "Si", "count": 4, "mean_charge": 0.48, "in_the_perfect_crystal": 0.17}]}}}, "second_code": {"method": "Our DFT code repeated the stable states in r²SCAN as single points on VASP's structures and spins, with its own PAW files and its own energies of the elements. It then searched each for a lower electronic state, with the spin free and the atoms held. The structures, the band edges, any change in a larger supercell and any hydrogen-like estimate are taken from the first calculation, so those aren't checked.", "levels_above_valence_band": {"(+1/0)": {"VASP_eV": 0.49, "dft_eV": 0.5, "difference_as_percent_of_the_gap": 0.5}, "(0/−1)": {"VASP_eV": 0.81, "dft_eV": 0.81, "difference_as_percent_of_the_gap": 0.0}}, "formation_energy_from_the_elements_in_mid_gap": {"VASP_eV": 0.43, "dft_eV": 0.42, "difference_as_percent": -3.0}, "search_by_charge": {"+1": "It found no state more than 0.05 eV lower.", "0": "It found no state more than 0.05 eV lower.", "−1": "It found no state more than 0.05 eV lower."}}, "g0w0": {"method": "Our DFT code ran G₀W₀ from r²SCAN, without spin–orbit coupling, on the host's own cell, with a k-mesh of 4×4×3, and on the defect's closed shells, with the supercell's 48 sites and one k-point. A closed shell's quasiparticle gives the level with the atoms held, and our own code corrects that for the cell's size, taking its charge as a point. VASP's energy of the relaxation that follows is added where an electron leaves, and subtracted where one arrives. A level that takes several electrons at once is the mean of its steps. These levels weren't converged in the cell's size or checked against measurements, and a d or f level can depend strongly on the functional from which G₀W₀ starts.", "host's_gap_eV": 1.05, "levels": {"(+1/0)": {"r²SCAN's_level_as_percent_of_HSE06's_gap": 53, "G₀W₀'s_level_above_its_valence_band_eV": 0.5, "as_percent_of_its_gap": 47, "steps": [{"from_charge": 1, "to_charge": 0, "G₀W₀'s_level_with_the_atoms_held_eV": 0.59, "r²SCAN's_relaxation_energy_eV": 0.13, "change_in_a_larger_supercell_eV": 0.04}]}, "(0/−1)": {"r²SCAN's_level_as_percent_of_HSE06's_gap": 87, "G₀W₀'s_level_above_its_valence_band_eV": 0.86, "as_percent_of_its_gap": 82, "steps": [{"from_charge": -1, "to_charge": 0, "G₀W₀'s_level_with_the_atoms_held_eV": 0.73, "r²SCAN's_relaxation_energy_eV": 0.11, "change_in_a_larger_supercell_eV": 0.02}]}}}}, "HSE06": {"method": {"name": "HSE06 supercell at one k-point, with the atoms relaxed from where r²SCAN left them after a search in PBEsol, and corrected for its size, with r²SCAN's changes of energy in a larger supercell of 96 atoms at four k-points", "program": "Our DFT code, after the semilocal runs in VASP 6.6.1, with our own scripts for the search, the relaxations and the size correction", "known_error": "As it's run here, against 33 measured levels of 4d and 5d metals on a site (21 in Si or Ge), this method was 0.12 eV off on average, or 10% of the gap (32% at worst), and mostly too high, where guessing mid-gap is 26% off. Any that it didn't find in the gap (6) count as at its edge. That passed our mark. For impurities of all sorts it missed our pass mark in Ge, since it lacked over a fifth of the levels and it often mistook the change from one guest to another: 30 levels were 24% of the gap off on average, and mostly too high. The tests of the method as it's run here weren't blind: the calculation, and our rules for which values count, were refined after results on those cases had been seen, though nothing was fitted to them."}, "values": {"host_band_gap_eV": 0.91, "stable_charges": [1, 0, -1], "transition_levels": [{"charges": "+1/0", "above_valence_band_eV": 0.43, "below_conduction_band_eV": 0.49}, {"charges": "0/-1", "above_valence_band_eV": 0.72, "below_conduction_band_eV": 0.2}], "capture_of_a_carrier": {"check_of_the_relaxation_energy": {"method": "r²SCAN in VASP, on its own structures, corrected for each cell's size", "in_the_first_supercell_at_one_k_point_eV": 0.13, "in_96_atoms_with_four_k_points_eV": 0.1}, "charge_before": 1, "captures": "electron", "zero_phonon_line_eV": 0.49, "relaxation_energy_eV": 0.15, "mean_phonon_energy_meV": 31, "huang_rhys_factor": 4.7, "classical_barrier_to_nonradiative_capture_eV": 0.19, "emission_peak_if_radiative_eV": 0.34, "emission_width_at_300_K_eV": 0.22}}}, "DD-RSH-CAM": {"method": {"name": "DD-RSH-CAM supercell at one k-point, with the atoms relaxed from where r²SCAN left them after a search in PBEsol, and corrected for its size, with r²SCAN's changes of energy in a larger supercell of 96 atoms at four k-points", "program": "Our DFT code, after the semilocal runs in VASP 6.6.1, with our own scripts for the search, the relaxations and the size correction", "known_error": "As it's run here, against 31 measured levels of 4d and 5d metals on a site (21 in Si or Ge), this method was 0.17 eV off on average, or 13% of the gap (32% at worst), and mostly too high, where guessing mid-gap is 25% off. Any that it didn't find in the gap (6) count as at its edge. That passed our mark. It gave no value for 2 more. For impurities of all sorts it missed our pass mark in Ge, since it lacked over a fifth of the levels and it often mistook the change from one guest to another: 30 levels were 23% of the gap off on average, and mostly too high. The tests of the method as it's run here weren't blind: the calculation, and our rules for which values count, were refined after results on those cases had been seen, though nothing was fitted to them."}, "values": {"host_band_gap_eV": 0.86, "stable_charges": [1, 0, -1], "transition_levels": [{"charges": "+1/0", "above_valence_band_eV": 0.42, "below_conduction_band_eV": 0.44}, {"charges": "0/-1", "above_valence_band_eV": 0.7, "below_conduction_band_eV": 0.17}], "capture_of_a_carrier": {"check_of_the_relaxation_energy": {"method": "r²SCAN in VASP, on its own structures, corrected for each cell's size", "in_the_first_supercell_at_one_k_point_eV": 0.13, "in_96_atoms_with_four_k_points_eV": 0.1}, "charge_before": 1, "captures": "electron", "zero_phonon_line_eV": 0.44, "relaxation_energy_eV": 0.13, "mean_phonon_energy_meV": 30, "huang_rhys_factor": 4.3, "classical_barrier_to_nonradiative_capture_eV": 0.18, "emission_peak_if_radiative_eV": 0.31, "emission_width_at_300_K_eV": 0.2}}}}, "agreement": "The functionals r²SCAN, HSE06 and DD-RSH-CAM agree that this defect can turn positive (a donor level) or negative (an acceptor level), and that it is stable at a charge of +1, 0 and −1. A level counts here however deep it is, and needn't dope the crystal. Of the levels that can be compared, (0/−1) differs most: r²SCAN, HSE06 and DD-RSH-CAM put it 88%, 79% and 81% of the way up their gaps, and differ by 9% of the gap. These results aren't independent: the hybrids start from r²SCAN's structures and spins, or from each other's, and try no other charge, and r²SCAN takes HSE06's band edges.", "formation_energy_from_the_elements_in_mid_gap": {"about": "The guest comes from its element at 0 K, and any atom that it replaces returns to its own, so no compound limits their chemical potentials. The Fermi level is in the middle of HSE06's gap, and each method has its own lowest charge there. The elements have r²SCAN's structures and magnetic orders in each method, but for weak moments and moves worth under 0.05 eV, and any change that r²SCAN found in a larger supercell is added in each. Unless it's noted otherwise, the r²SCAN and rev-vdW-DF2 values are VASP's, shifted by our DFT code's difference from it on single points in r²SCAN. The HSE06 value comes from the same code and supercells as its levels, with no dispersion forces. The rev-vdW-DF2 value comes from single points in VASP on r²SCAN's structures and spins, at each charge within 0.5 eV of the lowest in r²SCAN. HSE06's and rev-vdW-DF2's formation energies haven't been checked against measurements. The charge in mid-gap is +1 in r²SCAN, 0 in HSE06, +1 in rev-vdW-DF2. HSE06's value rests on elemental Rh, and a hybrid is poorly suited to a metal with partly filled d bands.", "r²SCAN": {"program": "VASP, shifted towards our DFT code", "charge": 1, "energy_eV": 0.42}, "HSE06": {"program": "our DFT code", "charge": 0, "energy_eV": 0.36, "by_charge_with_fermi_level_at_valence_band_top_eV": {"+1": -0.07, "0": 0.36, "−1": 1.07}}, "rev-vdW-DF2": {"program": "VASP, shifted towards our DFT code", "charge": 1, "energy_eV": 0.38}, "agreement": {"on_the_sign": "they agree", "spread_eV": 0.06, "spread_as_percent_of_the_mean_size": 16}}, "explaining_quantities": {"about": "These are for the first supercell, and the charges that came out stable, except those whose energy is only an estimate. Each functional relaxes from the last one's structure, and stops once it's predicted to gain under 8 meV more (16 in r²SCAN, after its first step), so distances may be a few hundredths of an Å off its own minimum, or still the last one's. One k-point can split bonds that should be equal, by as much as 6% for a soft centre in a narrow gap, and so a splitting of that size doesn't show a real distortion. A guest's move off its site may be false too. Orbitals are Kohn–Sham ones at the supercell's one k-point, which misses the band edges, and count from that functional's own valence-band top with no correction for the cell's charge, so they aren't transition levels. The nearest atoms needn't all be bonded.", "host_band_edges_on_r²SCAN's_structure_with_the_mean_potentials_aligned": {"r²SCAN": {"valence_band_top_eV": 0.0, "conduction_band_bottom_eV": 0.57}, "HSE06": {"valence_band_top_eV": -0.23, "conduction_band_bottom_eV": 0.69}}, "host_static_permittivity_in_r²SCAN_principal_values": [12.4, 12.4, 12.4], "r²SCAN": {"moments_and_shares": "within VASP's atomic spheres", "nearest_atoms_of_the_replaced_atom_Å": {"Si": [2.39, 2.39, 2.4, 2.4]}, "by_charge": {"+1": {"nearest_atoms_Å": {"Si": [2.32, 2.32, 2.34, 2.34]}, "guest_off_its_site_Å": 0.06, "largest_move_of_a_host_atom_Å": 0.13, "the_cell's_moment_μB": 0, "highest_filled_orbital": {"eV": -0.48, "percent_on_the_guest": 6}, "lowest_empty_orbital": {"eV": 0.47, "percent_on_the_guest": 38}}, "0": {"nearest_atoms_Å": {"Si": [2.31, 2.31, 2.33, 2.33]}, "guest_off_its_site_Å": 0.07, "largest_move_of_a_host_atom_Å": 0.18, "the_cell's_moment_μB": 1, "moment_on_the_guest_μB": 0.22, "highest_filled_orbital": {"eV": 0.23, "percent_on_the_guest": 37}, "lowest_empty_orbital": {"eV": 0.55, "percent_on_the_guest": 40}}, "-1": {"nearest_atoms_Å": {"Si": [2.29, 2.3, 2.31, 2.31]}, "guest_off_its_site_Å": 0.07, "largest_move_of_a_host_atom_Å": 0.23, "the_cell's_moment_μB": 0, "highest_filled_orbital": {"eV": 0.34, "percent_on_the_guest": 41}, "lowest_empty_orbital": {"eV": 1.0, "percent_on_the_guest": 38}}}}, "HSE06": {"moments_and_shares": "Hirshfeld's and Voronoi's, in our DFT code", "nearest_atoms_of_the_replaced_atom_Å": {"Si": [2.39, 2.39, 2.4, 2.4]}, "by_charge": {"+1": {"no_atom_moved_in_this_functional": true, "nearest_atoms_Å": {"Si": [2.32, 2.32, 2.34, 2.34]}, "guest_off_its_site_Å": 0.06, "largest_move_of_a_host_atom_Å": 0.13, "the_cell's_moment_μB": 0, "highest_filled_orbital": {"eV": -0.5, "percent_on_the_guest": 3}, "lowest_empty_orbital": {"eV": 0.83, "percent_on_the_guest": 21}}, "0": {"nearest_atoms_Å": {"Si": [2.3, 2.31, 2.32, 2.32]}, "guest_off_its_site_Å": 0.07, "largest_move_of_a_host_atom_Å": 0.18, "the_cell's_moment_μB": 1, "moment_on_the_guest_μB": 0.27, "highest_filled_orbital": {"eV": 0.18, "percent_on_the_guest": 19}, "lowest_empty_orbital": {"eV": 0.88, "percent_on_the_guest": 22}}, "-1": {"nearest_atoms_Å": {"Si": [2.29, 2.29, 2.3, 2.3]}, "guest_off_its_site_Å": 0.09, "largest_move_of_a_host_atom_Å": 0.26, "the_cell's_moment_μB": 0, "highest_filled_orbital": {"eV": 0.24, "percent_on_the_guest": 20}, "lowest_empty_orbital": {"eV": 1.38, "percent_on_the_guest": 20}}}}, "DD-RSH-CAM": {"moments_and_shares": "Hirshfeld's and Voronoi's, in our DFT code", "nearest_atoms_of_the_replaced_atom_Å": {"Si": [2.39, 2.39, 2.4, 2.4]}, "by_charge": {"+1": {"nearest_atoms_Å": {"Si": [2.3, 2.31, 2.32, 2.33]}, "guest_off_its_site_Å": 0.06, "largest_move_of_a_host_atom_Å": 0.15, "the_cell's_moment_μB": 0, "highest_filled_orbital": {"eV": -0.49, "percent_on_the_guest": 3}, "lowest_empty_orbital": {"eV": 0.82, "percent_on_the_guest": 19}}, "0": {"nearest_atoms_Å": {"Si": [2.29, 2.3, 2.31, 2.31]}, "guest_off_its_site_Å": 0.07, "largest_move_of_a_host_atom_Å": 0.2, "the_cell's_moment_μB": 1, "moment_on_the_guest_μB": 0.28, "highest_filled_orbital": {"eV": 0.17, "percent_on_the_guest": 17}, "lowest_empty_orbital": {"eV": 0.86, "percent_on_the_guest": 21}}, "-1": {"nearest_atoms_Å": {"Si": [2.28, 2.28, 2.29, 2.29]}, "guest_off_its_site_Å": 0.08, "largest_move_of_a_host_atom_Å": 0.27, "the_cell's_moment_μB": 0, "highest_filled_orbital": {"eV": 0.21, "percent_on_the_guest": 18}, "lowest_empty_orbital": {"eV": 1.36, "percent_on_the_guest": 19}}}}}, "structure": {"host": {"relaxed_in": "r²SCAN", "relaxed_by": "our DFT code", "cell": {"a": 3.886, "c": 5.493}, "sites": [["Ge", "1a", 0, 0, 0], ["Si", "1c", 0.5, 0.5, 0.5], ["Si", "2g", 0, 0.5, 0.2549]], "starting_structure": "an ordered model of a disordered alloy, made by putting other elements into a structure from the Materials Project or the Crystallography Open Database and relaxing it with the learned potential PET-OMat"}, "defect_in_r²SCAN": {"supercell_vectors_Å": [[-3.886, -7.771, -5.493], [3.886, -7.771, 5.493], [-7.771, 3.886, 5.493]], "the_16_nearest_atoms_from_the_guest_by_charge_Å": {"+1": [["Si", -1.85, 0.0, -1.39], ["Si", 1.84, 0.0, -1.42], ["Si", -0.02, 1.93, 1.31], ["Si", -0.02, -1.94, 1.31], ["Si", 1.93, 1.92, 2.66], ["Si", 1.92, -1.93, 2.67], ["Ge", 3.84, -0.01, -0.04], ["Si", -1.96, -1.94, 2.68], ["Si", -1.96, 1.93, 2.68], ["Ge", -3.87, 0.01, -0.03], ["Ge", 0.0, 3.9, -0.08], ["Ge", -0.02, -3.9, -0.1], ["Si", 1.9, -1.94, -2.8], ["Si", 1.91, 1.95, -2.8], ["Si", -1.93, -1.95, -2.79], ["Si", -1.92, 1.95, -2.79]], "0": [["Si", -1.82, -0.01, -1.41], ["Si", 1.77, 0.0, -1.49], ["Si", -0.07, 1.86, 1.4], ["Si", -0.08, -1.87, 1.39], ["Ge", 3.74, 0.0, -0.04], ["Ge", -0.03, 3.82, -0.04], ["Ge", -0.07, -3.83, -0.04], ["Si", 1.88, 1.94, 2.72], ["Si", 1.88, -1.94, 2.72], ["Ge", -3.84, -0.01, -0.05], ["Si", -2.01, 1.94, 2.73], ["Si", -2.01, -1.95, 2.73], ["Si", 1.89, 1.94, -2.83], ["Si", 1.88, -1.96, -2.82], ["Si", -1.97, 1.94, -2.78], ["Si", -1.97, -1.96, -2.79]], "-1": [["Si", -1.76, -0.07, -1.47], ["Si", 1.72, -0.06, -1.52], ["Si", -0.06, -1.81, 1.43], ["Si", -0.06, 1.75, 1.5], ["Ge", 3.69, -0.04, -0.03], ["Ge", -0.02, 3.71, 0.0], ["Ge", -3.78, -0.06, -0.06], ["Ge", -0.06, -3.81, 0.01], ["Si", 1.9, 1.93, 2.78], ["Si", 1.88, -1.99, 2.77], ["Si", 1.9, 1.89, -2.84], ["Si", -1.97, 1.89, -2.79], ["Si", -2.0, 1.92, 2.78], ["Si", -1.99, -1.98, 2.76], ["Si", 1.9, -2.0, -2.85], ["Si", -1.97, -2.01, -2.8]]}}}, "notes": {"on all the methods": ["Charges from +1 to −3 were calculated, in a supercell of 48 atoms whose images lie 10.3 Å apart. There, at one mean-value k-point, away from Γ, VASP relaxed 28 defect structures with PBEsol, and then, with r²SCAN, the best at each charge that the defect held. A relaxation stops, often at its first step in the second functional, once it is predicted to gain under 4 meV more in the first or 8 meV in the second (16 after its first step), and that gain is counted. One that runs out of steps may have up to 50 meV left. The size correction (after Kumagai and Oba) uses a static permittivity of 12.4. Of the structures in PBEsol, 12 began from random distortions, at charges of +1, 0 and −1. Where PBEsol left other forms near the best there, the lowest few were relaxed in r²SCAN too. That stage found no clearly lower state that is counted.", "Only the nearest neighbours are listed, so longer bonds may be left out.", "Every value leaves out spin–orbit coupling, which in r²SCAN narrows the host's gap by 0.04 eV (7%).", "The host was relaxed with its symmetry kept. On a coarser k-mesh that both codes took, VASP's gap with the supercell's PAW files differs from our DFT code's in HSE06 by +0.010 eV (+1.1%), and in DD-RSH-CAM by +0.031 eV (+3.5%).", "DD-RSH-CAM's share of exact exchange comes from the electronic permittivity in r²SCAN, and wasn't made self-consistent. Fitted to the screening in the random-phase approximation on r²SCAN's bands, its inverse range is 1.23 Å⁻¹.", "The search can still miss a lower structure. In 91 settled defects of a random sample, twelve further random starting structures at each charge that they held lowered the least energy at some Fermi level by over 0.1 eV in 11, in r²SCAN's first supercell. The median of those falls was 0.4 eV (17% of the gap), and the largest 1.9 eV. Counting unstable charges too, 27 of 424 states fell by over 0.1 eV. This record's values include no such further random structures.", "To scale any error here, 0.1 eV is 11% of this crystal's gap in HSE06. The tests and other runs of ours that the methods' notes cite mostly used earlier builds of the programs."], "on r²SCAN": ["Aligned by the mean electrostatic potential, HSE06's valence-band top lies 0.23 eV below r²SCAN's, and its conduction-band bottom 0.12 eV above r²SCAN's, whose gap is 0.57 eV with the supercell's settings. Unless it is said below, a deep level stays put while those edges move, so its depth changes by that edge's shift.", "With r²SCAN, VASP also relaxed the states that are stable or nearly so in a larger supercell, of 96 atoms whose images lie 13.5 Å apart, and corrected them likewise. That changed their energies by +0.22 eV at +1, +0.26 eV at 0 and +0.29 eV at −1. In that cell they and the perfect crystal were last relaxed with four k-points in place of one, which by itself changed their energies by up to 0.16 eV. The results include those changes, while the structures and the relaxation that follows a capture are the first cell's. Any other charge takes the change of the nearest one that was repeated. Counting from the valence-band top, the first cell alone gave (+1/0) at 0.45 eV; (0/−1) at 0.78 eV. A still larger cell might move the formation energy by up to as much again, either way.", "At a charge of −1, it has 4 Si at 2.30 Å, where Ge had 4 Si at 2.39 Å. At a charge of 0, with one unpaired electron and 44% of the atoms' spin on one Rh, it has 4 Si at 2.32 Å, where Ge had 4 Si at 2.39 Å. At a charge of +1, it has 4 Si at 2.32 to 2.34 Å, where Ge had 4 Si at 2.39 Å.", "These energies put the crystal 8 meV per atom above its competing phases of other formulas, which is within the functional's error, so it is taken as level with them, which narrows the chemical potentials' range or fixes them.", "At a charge of 0 the defect can capture a hole from the valence-band top, which frees 0.49 eV. The atoms then move, by 1.9 amu^½ Å in mass-weighted distance, and give 0.12 eV to phonons, so the emission peaks at 0.38 eV. By the forces that set off that motion, the phonons' mean energy is 31 meV, and so the Huang–Rhys factor is 3.8. That makes the band 0.14 eV wide at half its height in the cold, and 0.19 eV at 300 K. The two states' parabolas cross 0.30 eV up, which is the classical barrier to capture without light. Any error in HSE06's gap passes into these energies. Stiff modes rule the phonons' mean energy, so the Huang–Rhys factor is a lower bound. This isn't the light of a transition within Rh's own d or f shells, which wasn't calculated. In our tests of an earlier version of this method in GaN, emission peaks were 0.15 to 0.9 eV too low, or 4 to 26% of its gap.", "Where Rh has a partly filled d or f shell, its levels are less sure, since r²SCAN misplaces such a shell.", "With the Fermi level at the valence-band top, the formation energy is 6.29 eV at a charge of −3. By these runs that charge is never stable, and in a larger cell the defect may not keep it.", "At a charge of −2, where it isn't stable, the last carriers may be the band's own, which only so small a cell holds near the defect. The level (0/−1) lies inside r²SCAN's own conduction band, and would leave the gap if it moved with that edge to HSE06's.", "The chemical potentials rest on energies at 0 K in r²SCAN, by our DFT code, of the elements, the host and any competing phases, each relaxed within its symmetry and searched for lower magnetic states in small cells. Those phases were picked from lists of known and predicted crystals by earlier calculations and learned potentials' estimates, so one may have been missed. Unmeasured cells that seem to be only the host with a little of the guest weren't counted."], "on HSE06": ["Our DFT code then relaxed the perfect cell and six of the defect's structures in HSE06, on the same lattice. The perfect cell's atoms hardly moved. The valence-band top and the gap of 0.91 eV are HSE06's by our DFT code for the crystal's own cell, whose atoms were relaxed likewise, but on a k-mesh and with its symmetry kept. That narrowed the gap by 0.01 eV.", "At each structure's end our DFT code searched for a lower electronic state, with the net spin free. The atoms were held in that search, so it can miss a state that is lower only once they have moved. For the states that count it found none more than 0.03 eV lower.", "With r²SCAN, VASP also relaxed the states that are stable or nearly so in a larger supercell, of 96 atoms whose images lie 13.5 Å apart, and corrected them likewise. That changed their energies by +0.22 eV at +1, +0.26 eV at 0 and +0.29 eV at −1. In that cell they and the perfect crystal were last relaxed with four k-points in place of one, which by itself changed their energies by up to 0.16 eV. HSE06 wasn't run in that cell, and its energies at those charges are given the same changes. Any other charge takes the change of the nearest one that was repeated.", "As the Fermi level rises through the gap, the defect's charge goes from +1 to 0, then −1. (+1/0) lies 0.43 eV above the valence-band top and 0.49 eV below the conduction-band bottom. (0/−1) lies 0.72 eV above the valence-band top and 0.20 eV below the conduction-band bottom.", "Counting from the valence-band top, the study from r²SCAN's energies, in HSE06's gap of 0.92 eV on r²SCAN's structure, has (+1/0) at 0.49 eV; (0/−1) at 0.81 eV.", "At a charge of −1, it has 4 Si at 2.29 Å, where Ge had 4 Si at 2.39 Å. At a charge of 0, with one unpaired electron, it has 4 Si at 2.31 Å, where Ge had 4 Si at 2.39 Å. At a charge of +1, it has 4 Si at 2.32 to 2.34 Å, where Ge had 4 Si at 2.39 Å.", "The defect's own relaxation in HSE06 gained 0.00 eV at +1, 0.00 eV at 0, 0.01 eV at −1, 0.01 eV at −2 and 0.01 eV at −3.", "At a charge of +1 the defect can capture an electron from the conduction-band bottom, which frees 0.49 eV. The atoms then move, by 2.2 amu^½ Å in mass-weighted distance, and give 0.15 eV to phonons, so the emission peaks at 0.34 eV. By the forces that set off that motion, the phonons' mean energy is 31 meV, and so the Huang–Rhys factor is 4.7. That makes the band 0.16 eV wide at half its height in the cold, and 0.22 eV at 300 K. The two states' parabolas cross 0.19 eV up, which is the classical barrier to capture without light. Any error in HSE06's gap passes into these energies. Stiff modes rule the phonons' mean energy, so the Huang–Rhys factor is a lower bound. This isn't the light of a transition within Rh's own d or f shells, which wasn't calculated. This hybrid's light, as it's calculated here, wasn't checked against measurement.", "Where Rh has a partly filled d or f shell, its levels are less sure, since its starting structures and spins come from semilocal functionals, and a hybrid too can misplace such a shell."], "on DD-RSH-CAM": ["Our DFT code then relaxed the perfect cell and six of the defect's structures in DD-RSH-CAM, on the same lattice. The perfect cell's atoms hardly moved. The valence-band top and the gap of 0.86 eV are DD-RSH-CAM's by our DFT code for the crystal's own cell, whose atoms were relaxed likewise, but on a k-mesh and with its symmetry kept. That narrowed the gap by 0.03 eV. DD-RSH-CAM's share of exact exchange falls from 100% at short range to 8% at long range, which is the inverse of the crystal's electronic permittivity, and is half way between at 0.4 Å.", "At each structure's end our DFT code searched for a lower electronic state, with the net spin free. The atoms were held in that search, so it can miss a state that is lower only once they have moved. For the states that count it found none more than 0.03 eV lower.", "With r²SCAN, VASP also relaxed the states that are stable or nearly so in a larger supercell, of 96 atoms whose images lie 13.5 Å apart, and corrected them likewise. That changed their energies by +0.22 eV at +1, +0.26 eV at 0 and +0.29 eV at −1. In that cell they and the perfect crystal were last relaxed with four k-points in place of one, which by itself changed their energies by up to 0.16 eV. DD-RSH-CAM wasn't run in that cell, and its energies at those charges are given the same changes. Any other charge takes the change of the nearest one that was repeated.", "As the Fermi level rises through the gap, the defect's charge goes from +1 to 0, then −1. (+1/0) lies 0.42 eV above the valence-band top and 0.44 eV below the conduction-band bottom. (0/−1) lies 0.70 eV above the valence-band top and 0.17 eV below the conduction-band bottom.", "Counting from the valence-band top, the study from r²SCAN's energies, in HSE06's gap of 0.9 eV, has (+1/0) at 0.49 eV; (0/−1) at 0.81 eV. That puts (+1/0) 0.43 eV and (0/−1) 0.12 eV below HSE06's conduction-band bottom.", "At a charge of −1, it has 4 Si at 2.29 Å, where Ge had 4 Si at 2.39 Å. At a charge of 0, with one unpaired electron, it has 4 Si at 2.30 Å, where Ge had 4 Si at 2.39 Å. At a charge of +1, it has 4 Si at 2.30 to 2.33 Å, where Ge had 4 Si at 2.39 Å.", "The defect's own relaxation in DD-RSH-CAM gained 0.01 eV at +1, 0.01 eV at 0, 0.02 eV at −1, 0.02 eV at −2 and 0.02 eV at −3.", "At a charge of +1 the defect can capture an electron from the conduction-band bottom, which frees 0.44 eV. The atoms then move, by 2.1 amu^½ Å in mass-weighted distance, and give 0.13 eV to phonons, so the emission peaks at 0.31 eV. By the forces that set off that motion, the phonons' mean energy is 30 meV, and so the Huang–Rhys factor is 4.3. That makes the band 0.15 eV wide at half its height in the cold, and 0.20 eV at 300 K. The two states' parabolas cross 0.18 eV up, which is the classical barrier to capture without light. Any error in DD-RSH-CAM's gap passes into these energies. Stiff modes rule the phonons' mean energy, so the Huang–Rhys factor is a lower bound. This isn't the light of a transition within Rh's own d or f shells, which wasn't calculated. This hybrid's light, as it's calculated here, wasn't checked against measurement.", "Where Rh has a partly filled d or f shell, its levels are less sure, since its starting structures and spins come from semilocal functionals, and a hybrid too can misplace such a shell."]}, "run_times": ["HSE06 single point, with a search for lower states, in our DFT code, 2 runs (48 atoms): 95 to 121 s each on 8 vCPUs (AMD EPYC).", "HSE06 relaxation, with a search for lower states, in our DFT code, 7 runs (48 atoms): 81 to 478 s each on 8 vCPUs (AMD EPYC, Intel Xeon).", "HSE06 band edges of the host in our DFT code, 2 runs (4 atoms): 7 to 11 s each on 16 vCPUs (AMD EPYC, Intel Xeon).", "HSE06 relaxation of the host's own cell in our DFT code (4 atoms): 11 s on 8 vCPUs (Intel Xeon).", "DD-RSH-CAM single point, with a search for lower states, in our DFT code, 2 runs (48 atoms): 224 to 509 s each on 8 vCPUs (Intel Xeon).", "DD-RSH-CAM relaxation, with a search for lower states, in our DFT code, 7 runs (48 atoms): 62 to 1,533 s each on 8 vCPUs (AMD EPYC, Intel Xeon).", "DD-RSH-CAM band edges of the host in our DFT code, 2 runs (4 atoms): 9 to 14 s each on 16 vCPUs (AMD EPYC, Intel Xeon).", "DD-RSH-CAM relaxation of the host's own cell in our DFT code (4 atoms): 11 s on 8 vCPUs (AMD EPYC).", "HSE06 single point of a reference in our DFT code, 2 runs (1 to 2 atoms): 16 to 18 s each on 8 vCPUs (AMD EPYC).", "r²SCAN single point, with a search for lower states, in our DFT code, 4 runs (48 atoms): 40 to 80 s each on 8 vCPUs (AMD EPYC, Intel Xeon).", "r²SCAN single point of a reference in our DFT code, 2 runs (1 to 2 atoms): 3 to 5 s each on 8 vCPUs (AMD EPYC).", "G₀W₀ of the host in our DFT code (4 atoms): 11 s on 16 vCPUs (Intel Xeon).", "G₀W₀ of a doped supercell in our DFT code, 2 runs (48 atoms): 27 to 46 s each on 16 vCPUs (AMD EPYC, Intel Xeon)."]}